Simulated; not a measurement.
{"formula": "C11H18N2Sn", "space_group": "P-1", "property": "Bader charges", "method": {"name": "r²SCAN+rVV10, with Bader's analysis of the density", "program": "our DFT code", "known_error": "In our tests on over 100 crystals, our DFT code's and VASP's mean charges of an element differed by 0.01 e in the median, and by about 0.3 e at most, in perchlorates, where our DFT code's match a calculation with all the electrons."}, "notes": ["Sites are numbered by element in the order of the structure's list, and are given only where an element's atoms differ by 0.05 e or more.", "A Bader charge is not an oxidation state: in a salt it's usually smaller, and in an alloy it also counts how the atoms share the space.", "Our own script averages the atoms' charges, and gives any maximum of the density on a bond between two like atoms of a non-metal or metalloid to those atoms.", "The values leave out spin–orbit coupling.", "The remaining notes are on the crystal's structure and ground state.", "In a crystal of molecules, the gap in r²SCAN+rVV10 was typically 35 to 45% narrower than by G₀W₀ in our tests."], "values": {"mean_charges_e": {"N": -1.31, "H": 0.02, "Sn": 1.91, "C": 0.02}, "charges_of_unlike_sites_e": {"N1": -1.51, "N2": -1.12, "C1": -0.45, "C2": -0.08, "C3": 0.3, "C4": 0.53, "C5": -0.06, "C6": -0.45, "C7": -0.04, "C8": -0.04, "C9": 0.31, "C10": 0.31, "C11": -0.06}, "mean_basin_volumes_Å3": {"N": 12.8, "H": 6.7, "Sn": 15.0, "C": 10.5}}, "structure": {"cell": {"a": 7.431, "b": 8.918, "c": 8.959, "alpha": 105.14, "beta": 90.98, "gamma": 100.27}, "sites": [["N", "2i", 0.0928, 0.3871, 0.435], ["N", "2i", 0.2513, 0.29, 0.7057], ["H", "2i", 0.0341, 0.2441, 0.1349], ["H", "2i", 0.0463, 0.1373, 0.7816], ["H", "2i", 0.0796, 0.623, 0.0947], ["H", "2i", 0.0479, 0.1039, 0.5782], ["H", "2i", 0.1986, 0.735, 0.2729], ["H", "2i", 0.1779, 0.0329, -0.0146], ["H", "2i", 0.2388, 0.5417, 0.1859], ["H", "2i", 0.2165, 0.0424, 0.6801], ["H", "2i", 0.2469, 0.3589, 0.9485], ["H", "2i", 0.2674, 0.7835, 0.7721], ["H", "2i", 0.2843, 0.6853, 0.9189], ["H", "2i", 0.4246, 0.6547, 0.7591], ["H", "2i", 0.407, 0.9259, 0.1125], ["H", "2i", 0.4251, 0.2559, 0.8793], ["H", "2i", 0.4396, 0.4548, 0.8719], ["H", "2i", 0.4571, 0.4089, 0.6012], ["H", "2i", 0.4931, 0.0448, 0.3937], ["H", "2i", 0.4943, 0.2231, 0.6156], ["Sn", "2i", 0.0731, 0.4874, 0.6677], ["C", "2i", 0.1354, 0.6161, 0.2056], ["C", "2i", 0.1354, 0.2016, 0.1937], ["C", "2i", 0.1341, 0.1343, 0.6852], ["C", "2i", 0.1773, 0.2704, 0.3554], ["C", "2i", 0.216, 0.0808, 0.1085], ["C", "2i", 0.2891, 0.6737, 0.7948], ["C", "2i", 0.3135, 0.2099, 0.4242], ["C", "2i", 0.3428, 0.0194, 0.1793], ["C", "2i", 0.3461, 0.3429, 0.8602], ["C", "2i", 0.389, 0.2856, 0.5877], ["C", "2i", 0.3889, 0.0859, 0.3366]], "relaxed_in": "r²SCAN+rVV10", "starting_structure": "a measured one from the Crystallography Open Database"}, "ground_state": {"method": "r²SCAN+rVV10", "program": "our DFT code", "energy_above_hull_meV_per_atom": 145, "magnetic_order": "none"}, "run_times": {"this_property": ["Our DFT code, r²SCAN+rVV10 single point with Bader charges (64 atoms, 75 k-points): 35 s on 16 vCPUs (AMD EPYC)."]}}